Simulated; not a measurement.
{"formula": "NaTlBaCl6", "space_group": "P312", "property": "electric field gradients and quadrupole couplings", "method": {"name": "r²SCAN+rVV10", "program": "dft", "known_error": "In our tests on 74 crystals, 83 quadrupole couplings of various elements lay typically 10% from the measured ones, and within 25% four times in five, though small ones can be far off."}, "notes": ["The gradients are for atoms at rest. Vzz is the tensor's principal value of largest size. A coupling is the size of eQVzz/h, for the isotope's tabulated quadrupole moment Q (Stone, IAEA, INDC(NDS)-0833, 2021).", "Spin–orbit coupling is left out, which can move the gradients at and beside Tl. In our tests it moved some heavy elements' by next to nothing, and Bi's in Bi₂Se₃ by over half.", "We haven't compared a gradient at Tl with measurement, so the known error doesn't cover it.", "The remaining notes are on the crystal's structure and ground state.", "The gap of a halide in r²SCAN+rVV10 is typically 25 to 35% too narrow, by our tests."], "values": {"sites": {"Na": {"Vzz_1e21_V_per_m2": 0.116, "asymmetry": 0.0, "isotope": "23Na", "quadrupole_coupling_size_MHz": 0.292, "highest_NQR_line_MHz": 0.146}, "Tl": {"Vzz_1e21_V_per_m2": -0.69, "asymmetry": 0.0}, "Ba": {"Vzz_1e21_V_per_m2": -0.87, "asymmetry": 0.0, "isotope": "137Ba", "quadrupole_coupling_size_MHz": 4.97, "highest_NQR_line_MHz": 2.48}, "Cl": {"Vzz_1e21_V_per_m2": 13.2, "asymmetry": 0.25, "Vzz_axis": "towards a neighbouring Tl", "isotope": "35Cl", "quadrupole_coupling_size_MHz": 26.0, "highest_NQR_line_MHz": 13.2}}}, "structure": {"cell": {"a": 6.91, "c": 6.517}, "sites": [["Na", "1a", 0, 0, 0], ["Tl", "1c", "1/3", "2/3", 0], ["Ba", "1f", "2/3", "1/3", 0.5], ["Cl", "6l", 0.0389, 0.3482, 0.2315]], "relaxed_in": "r²SCAN+rVV10", "starting_structure": "a calculated one from the Alexandria database"}, "ground_state": {"method": "r²SCAN+rVV10", "program": "dft", "energy_above_hull_meV_per_atom": 43, "magnetic_order": "none"}, "notes_on_the_results": {"notes": ["By Löwdin's projections, Cl's p orbital along the axis of Vzz holds 1.67 electrons, and the two across it 1.91 each on average. These counts move charge from anions to cations, so they compare only between sites with like neighbours, and to about 0.03 electron. In our tests such counts followed large changes of a gradient, but not always those of about 10%."]}, "run_times": {"this_property": ["r²SCAN+rVV10 single point with electric field gradients (9 atoms, 150 k-points): 23 s on 4 vCPUs (Intel Xeon).", "r²SCAN+rVV10 single point (9 atoms, 150 k-points): 27 s on 4 vCPUs (Intel Xeon).", "Together these used 3.3 vCPU-minutes."]}}